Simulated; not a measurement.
{"formula": "KNaHgSe2", "space_group": "P2/c", "property": "orbital make-up of the electronic states", "method": {"name": "r²SCAN+rVV10, with Löwdin's projections of the states", "program": "our DFT code", "known_error": "In our tests on 61 crystals, our DFT code and VASP agreed within 0.05 eV on a centre and 1 point on a share nine times in ten, but another choice of orbitals often changes a share by 10 to 60% of itself, and typically moves a centre by 0.1 eV, or by 0.3 for an early metal's d and 0.7 for a metal's p."}, "notes": ["Our DFT code projects the states on free atoms' orbitals, made orthogonal by Löwdin's method, and our own script averages over energy, so counts and shares are approximate.", "A shell's centre is the mean energy of the middle 80% of its filled states, over all its element's atoms, and its marks are the means around their 10% and 90% points. Its count includes its share of the bonds, so a formally empty shell has one too.", "Energies are from the valence-band top, and states are counted down to −17 eV. A shell may have gaps between its marks, so its centre is a mean and needn't be a level. Weight in a distant band can pull a mark far out, and the centre too.", "The shares of the highest filled and the lowest empty state are means over any states that are degenerate with them. Those within 0.3 eV can differ, since a flatter band nearby can outweigh that state.", "These states are calculated without spin–orbit coupling, which would split Hg 5d and Se 4p.", "The remaining notes are on the crystal's structure and ground state.", "The gap in r²SCAN+rVV10 is typically 20 to 30% too narrow, by our tests."], "caution": "Some of these results are doubtful; see the notes after them.", "values": {"filled_shells": {"K 3p": {"electrons_per_atom": 6.0, "centre_eV": -13.24, "lower_mark_eV": -13.3, "upper_mark_eV": -13.1}, "Hg 5d": {"electrons_per_atom": 9.9, "centre_eV": -6.75, "lower_mark_eV": -7.0, "upper_mark_eV": -6.4}, "Se 4p": {"electrons_per_atom": 5.1, "centre_eV": -1.18, "lower_mark_eV": -3.3, "upper_mark_eV": -0.3}}, "shares_within_0.3_eV_of_the_valence_band_top_percent": {"Se 4p": 94, "Hg 5d": 3, "the rest": 3}, "shares_within_0.3_eV_of_the_conduction_band_bottom_percent": {"Se 4p": 37, "Hg 5d": 5, "the rest": 58}, "shares_of_the_highest_filled_state_percent": {"Se 4p": 95, "Hg 5d": 3, "the rest": 2}, "shares_of_the_lowest_empty_state_percent": {"Se 4p": 33, "Hg 5d": 6, "the rest": 61}}, "structure": {"cell": {"a": 7.539, "b": 5.762, "c": 7.329, "beta": 104.52}, "sites": [["K", "2e", 0, 0.2916, 0.25], ["Na", "2f", 0.5, 0.9968, 0.25], ["Hg", "2b", 0.5, 0.5, 0], ["Se", "4g", 0.2452, 0.2267, 0.9327]], "relaxed_in": "r²SCAN+rVV10", "starting_structure": "a calculated one from the Alexandria database"}, "ground_state": {"method": "r²SCAN+rVV10", "program": "our DFT code", "energy_above_hull_meV_per_atom": 15, "magnetic_order": "none"}, "notes_on_the_results": {"notes": ["The highest energy at which K 3p holds most of the states is −13.16 eV, and the next band begins 0.75 eV above that.", "The rest of the states lies in shells that aren't named, such as most elements' outer s, or in no orbital, as between the atoms. At the conduction-band bottom it is so large that the named shells are a poor description. Most metals' empty p shells aren't projected on, so their neighbours' counts and shares take in part of that weight."]}, "run_times": {"this_property": ["Our DFT code, r²SCAN+rVV10 single point with density of states (10 atoms, 80 k-points, 640-point k-mesh for the density of states): 41 s on 16 vCPUs (Intel Xeon)."]}}